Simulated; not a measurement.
{"formula": "Pt2AuGa2", "space_group": "P4/mbm", "property": "orbital make-up of the electronic states", "method": {"name": "r²SCAN, with Löwdin's projections of the states", "program": "our DFT code", "known_error": "In our tests on 61 crystals, our DFT code and VASP agreed within 0.05 eV on a centre and 1 point on a share nine times in ten, but another choice of orbitals often changes a share by 10 to 60% of itself, and typically moves a centre by 0.1 eV, or by 0.3 for an early metal's d and 0.7 for a metal's p."}, "notes": ["Our DFT code projects the states on free atoms' orbitals, made orthogonal by Löwdin's method, and our own script averages over energy, so counts and shares are approximate.", "A shell's centre is the mean energy of the middle 80% of its filled states, over all its element's atoms, and its marks are the means around their 10% and 90% points. Its count includes its share of the bonds, so a formally empty shell has one too.", "Energies are from the Fermi level, and states are counted down to −12 eV, or −17 for Ga 4s and Ga 4p. A shell may have gaps between its marks, so its centre is a mean and needn't be a level. Weight in a distant band can pull a mark far out, and the centre too.", "Densities of states are of both spins, and are converged to about 5%, except beside narrow peaks and in dips. Those at the Fermi level are averaged over about 0.1 eV, so beside a steep edge they take in its tail.", "The rest of the states lies in shells that aren't named, such as most elements' outer s, or in no orbital, as between the atoms. Most metals' empty p shells aren't projected on, so their neighbours' counts and shares take in part of that weight.", "These states are calculated without spin–orbit coupling, which would split Au 5d and Pt 5d."], "structure": {"cell": {"a": 7.445, "c": 2.835}, "sites": [["Pt", "4g", 0.1437, 0.6437, 0], ["Au", "2a", 0, 0, 0], ["Ga", "4h", 0.3454, 0.8454, 0.5]], "relaxed_in": "r²SCAN", "starting_structure": "a calculated one from the Alexandria database"}, "values": {"filled_shells": {"Pt 5d": {"electrons_per_atom": 9.0, "centre_eV": -4.18, "lower_mark_eV": -6.5, "upper_mark_eV": -2.3}, "Au 5d": {"electrons_per_atom": 9.7, "centre_eV": -4.54, "lower_mark_eV": -6.2, "upper_mark_eV": -2.7}, "Ga 4s": {"electrons_per_atom": 1.1, "centre_eV": -7.97, "lower_mark_eV": -10.7, "upper_mark_eV": -2.8}, "Ga 4p": {"electrons_per_atom": 2.3, "centre_eV": -4.84, "lower_mark_eV": -8.9, "upper_mark_eV": -1.0}}, "states_at_the_fermi_level_per_eV_per_atom": 0.21, "mean_states_per_eV_per_atom_in_ranges_from_the_fermi_level": {"−1.5 to 0 eV": 0.26, "−0.3 to 0 eV": 0.22, "0 to 0.3 eV": 0.21, "0 to 1.5 eV": 0.3}, "shares_at_the_fermi_level_percent": {"Ga 4p": 36, "Pt 5d": 33, "Au 5d": 7, "Ga 4s": 6, "the rest": 19}, "states_at_the_fermi_level_per_eV_per_atom_of_its_element": {"Pt 5d": 0.17, "Au 5d": 0.07, "Ga 4s": 0.03, "Ga 4p": 0.18}}, "ground_state": {"method": "r²SCAN", "program": "our DFT code", "energy_above_hull_meV_per_atom": 69, "magnetic_order": "none"}, "notes_on_the_results": {"notes": ["Within 1.5 eV of the Fermi level the density of states, per eV and atom and averaged over about 0.1 eV, is highest (0.51) at +1.40 eV. Within 1.5 eV of the Fermi level it is lowest (0.19) at +0.15 eV."]}, "run_times": {"this_property": ["Our DFT code, r²SCAN single point with density of states (10 atoms, 300 k-points, 1,863-point k-mesh for the density of states): 22 s on 16 vCPUs (Intel Xeon)."]}}